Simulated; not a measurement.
{"formula": "C12H12Cl2CuN4O10", "space_group": "P-1", "property": "relaxed structure and formation energy", "method": {"name": "r²SCAN+rVV10", "program": "dft", "known_error": "On molecular and organic crystals with hydrogen in our tests, none with a Hubbard U, it put 14 formation energies 0.1 eV per atom below their measured enthalpies, and made volumes 5% too small, on average. Its competing phases and elements may have used any of our builds. Put on one zero, their energies agreed within 0.13 meV per atom in nine of ten, but about one magnetic run in fifty ended in another state."}, "notes": ["The hull is built from a list of measured and predicted phases of these elements, in the same method. Most of those were relaxed by a learned potential and then loosely by DFT, which in a few left the potential's cell as it was.", "In our tests the cohesive energies of 22 transition metals missed by 0.4 eV per atom on average, and a compound carries its elements' errors in proportion.", "The formation energy leaves out zero-point energy, which matters with so much hydrogen, and in our tests those of compounds rich in N–H bonds lay 0.06 to 0.19 eV per atom below their measured enthalpies.", "The cohesive energy is relative to free atoms, and not to free molecules.", "An organic compound can lie far above the hull and still keep, since its bonds change only over high barriers.", "The groups are judged by their atoms' distances, and leave out bonds to metals.", "A label such as C1 counts that element's sites, in the structure's order.", "The formation energy is relative to fcc Cu, graphite, O₂ molecules, N₂ molecules, H₂ molecules and Cl₂ molecules.", "Our list of phases has no other structure of this formula, so none was compared.", "r²SCAN binds monovalent Cu in oxides too weakly against divalent Cu and the metal, by about 0.1 eV for each Cu atom in our test against measurement. So it makes Cu₂O unstable against CuO and Cu, though the real one is stable.", "Without a U, the gap in r²SCAN+rVV10 of a compound with moments on an open d shell can be several times too narrow.", "r²SCAN+rVV10 can choose the wrong magnetic order, or give one to a crystal that really has none."], "caution": "Some of these results are doubtful; see the notes after them.", "values": {"formation_energy_eV_per_atom": -0.217, "energy_above_hull_meV_per_atom": 565, "cohesive_energy_eV_per_atom": 4.48, "band_gap_eV": 2.04, "gap_is_direct": false, "least_direct_gap_eV": 2.5, "density_g_per_cm3": 1.99, "volume_Å3_per_atom": 10.31, "magnetic_order": "ferromagnetic", "kind_of_order_is_decided_in_this_method": false, "net_moment_μB_per_formula_unit": 1.0, "covalent_groups_of_non_metals_per_formula_unit": {"C6H6N2O": 2, "ClO4": 2}, "dimensions_of_bonding": 0, "is_polar": false, "nearest_neighbours_Å": {"N–H": 1.02, "C–H": 1.08, "C–O": 1.26, "C–N": 1.31, "O–Cl": 1.44, "Cu–O": 1.93}, "neighbours": {"Cu": "4 O (2 at 1.93 and 2 at 2.64 Å) and 2 N at 1.95 Å [CuO₂N₂ square, angles 84 to 96°]", "C1, C3 and C6": "1 H at 1.08 Å and 2 C at 1.38 to 1.39 Å (C–C–C 118 to 120°)", "C2": "1 N at 1.35 Å and 2 C at 1.38 and 1.48 Å", "C4": "1 O at 1.26 Å, 1 N at 1.31 Å (O–C–N 121°) and 1 C at 1.48 Å", "C5": "1 H at 1.08 Å, 1 N at 1.33 Å and 1 C at 1.39 Å (N–C–C 121°)", "O1": "1 C at 1.26 Å and 1 Cu at 1.93 Å (C–O–Cu 113°)", "O2, O3 and O5": "1 Cl at 1.44 to 1.46 Å", "O4": "1 Cl at 1.45 Å and 1 Cu at 2.64 Å (Cl–O–Cu 121°)", "N1": "2 C at 1.33 and 1.35 Å (120° apart) and 1 Cu at 1.95 Å", "N2": "2 H at 1.02 Å (119° apart) and 1 C at 1.31 Å", "H1, H2, H4 and H6": "1 C at 1.08 Å", "H3 and H5": "1 N at 1.02 Å, facing 1 O at 1.86 to 1.95 Å (N–H···O 161 to 164°)", "Cl": "4 O (1 at 1.44, 2 at 1.45 and 1 at 1.46 Å)"}, "shortest_distances_of_other_pairs_Å": {"Cu–C": 2.69}, "lowest_mixture_of_other_formulas": [{"formula": "NH4Cl", "space_group": "P-43m", "share_of_atoms": 0.293, "formation_energy_eV_per_atom": -0.706, "structure_is_from": "the Materials Project"}, {"formula": "CO2", "space_group": "Pa-3", "share_of_atoms": 0.256, "formation_energy_eV_per_atom": -1.384, "structure_is_from": "the Materials Project"}, {"formula": "C", "share_of_atoms": 0.159}, {"formula": "C3H3O3N3", "space_group": "C2/c", "share_of_atoms": 0.146, "formation_energy_eV_per_atom": -0.711, "structure_is_from": "the Materials Project"}, {"formula": "NH4HCO3", "space_group": "Pccn", "share_of_atoms": 0.122, "formation_energy_eV_per_atom": -0.965, "structure_is_from": "the Materials Project"}, {"formula": "Cu", "share_of_atoms": 0.024}], "energy_above_that_mixture_meV_per_atom": 565}, "measured": ["Measured at 293 K: a = 5.884 Å, b = 9.104 Å, c = 9.205 Å, α = 92.60°, β = 101.70° and γ = 107.61° (Acta Crystallographica C, 1998; COD 2007107). The relaxed volume is 7.5% smaller. In the measured cell, the relaxed fractional coordinates put every atom but H within 0.27 Å of its measured place, and every H within 0.34 Å. A measured place of H is often rough, above all where it was found with X-rays, which hardly see H and put it too near the atom that it is bonded to. One Cl atom's 4 nearest O in the measured crystal lie at a mean of 1.41 Å, and in the relaxed one the same atoms lie at a mean of 1.45 Å. Either the calculation or the measurement may be at fault, since published coordinates are often much less sure than the cell.", "Measured: volume 11.15 Å³/atom (293 K, diffraction)."], "structure": {"cell": {"a": 5.638, "b": 8.895, "c": 9.211, "alpha": 95.35, "beta": 101.72, "gamma": 108.47}, "sites": [["Cu", "1a", 0, 0, 0], ["C", "2i", 0.0153, 0.6778, 0.2901], ["C", "2i", 0.0151, 0.2021, 0.7889], ["C", "2i", 0.1569, 0.5876, 0.2442], ["C", "2i", 0.1555, 0.0926, 0.7548], ["C", "2i", 0.2192, 0.7424, 0.0464], ["C", "2i", 0.2601, 0.6208, 0.1216], ["O", "2i", 0.1842, -0.0027, 0.8446], ["O", "2i", 0.2637, 0.6557, 0.6228], ["O", "2i", 0.3278, 0.3218, 0.4236], ["O", "2i", 0.3631, 0.255, 0.1752], ["O", "2i", 0.4188, 0.0881, 0.3567], ["N", "2i", 0.0844, 0.8284, 0.0914], ["N", "2i", 0.2469, 0.0957, 0.6347], ["H", "2i", 0.0672, 0.3472, 0.6147], ["H", "2i", 0.1845, 0.493, 0.3043], ["H", "2i", 0.2359, 0.175, 0.5632], ["H", "2i", 0.2936, 0.772, 0.9492], ["H", "2i", 0.3482, 0.0217, 0.6179], ["H", "2i", 0.3696, 0.5519, 0.0827], ["Cl", "2i", 0.4646, 0.254, 0.3333]], "relaxed_in": "r²SCAN+rVV10", "before_relaxation": {"source": "a measured one from the Crystallography Open Database", "space_group": "P-1", "cell": {"a": 5.884, "b": 9.104, "c": 9.205, "alpha": 92.6, "beta": 101.7, "gamma": 107.61}, "sites": [["Cu", "1a", 0, 0, 0], ["C", "2i", 0.0154, 0.6818, 0.3011], ["C", "2i", 0.0163, 0.2009, 0.7817], ["C", "2i", 0.1486, 0.5937, 0.2592], ["C", "2i", 0.1576, 0.0951, 0.754], ["C", "2i", 0.2074, 0.7431, 0.0566], ["C", "2i", 0.2455, 0.6238, 0.1355], ["O", "2i", 0.1839, 0.0019, 0.8474], ["O", "2i", 0.2897, 0.6689, 0.6505], ["O", "2i", 0.3275, 0.3087, 0.3992], ["O", "2i", 0.3637, 0.235, 0.1614], ["O", "2i", 0.4327, 0.0934, 0.3583], ["N", "2i", 0.0783, 0.828, 0.0976], ["N", "2i", 0.2509, 0.0999, 0.6369], ["H", "2i", 0.049, 0.33, 0.626], ["H", "2i", 0.165, 0.521, 0.31], ["H", "2i", 0.237, 0.164, 0.582], ["H", "2i", 0.271, 0.762, 0.979], ["H", "2i", 0.337, 0.042, 0.628], ["H", "2i", 0.34, 0.571, 0.099], ["Cl", "2i", 0.4614, 0.2466, 0.3166]]}}, "notes_on_the_results": {"notes": ["DFT reaches this structure both by itself and after a learned potential has taken the relaxation's first steps. No distortion of lower symmetry was looked for, except any that an order of spins or orbitals brings, so the crystal may be unstable against one.", "The lowest orders that were compared lie within 1 meV per magnetic atom of each other, so in this method the crystal would order only below about 10 K, if at all, unless other pairs of spins couple more strongly.", "Its volume ends 8% smaller than in the measured structure from which it began. The calculation leaves out thermal and zero-point expansion.", "Through its 4 O and 2 N, Cu shares corners with 2 Cl. Through its 4 O, Cl shares a corner with 1 Cu. That count leaves out C.", "The strongest bonds, judged by their lengths, form separate CuC₁₂O₂N₄H₁₂ and ClO₄ groups, and the shortest contact between those is O–H at 1.86 Å. Between atoms other than H it is Cu–O at 2.64 Å.", "The magnetic order is undecided, since the lowest states are too close to rank with confidence.", "The band gap runs from the top of the valence bands at the zone-boundary point k = (0.5, 0, −0.5) in the majority spin to the bottom of the conduction bands at Γ in the other. The least direct gap within one spin lies at Γ. Here k is in the reciprocal axes of the conventional cell."]}, "run_times": {"relaxation_and_ground_state": ["The learned potential PET-MAD, first guess at the structure, which DFT may not use (41 atoms): 39 s on 4 vCPUs (AMD EPYC).", "r²SCAN+rVV10 single point, 16 runs: from 6 s (41 atoms, 18 k-points, light settings) to 25 s (41 atoms, 24 k-points, spin-polarised) on 16 vCPUs, summing to 3.0 min.", "r²SCAN+rVV10 relaxation, 7 runs (spin-polarised): from 14 s (41 atoms, 24 k-points, 2 steps) to 60 s (41 atoms, 120 k-points, 2 steps) on 16 vCPUs, summing to 4.9 min.", "r²SCAN+rVV10 single point with band energies, 2 runs (41 atoms, 120 k-points, spin-polarised): 29 s (bands at 29 k-points) and 57 s (bands at 116 k-points) on 16 vCPUs (AMD EPYC).", "Together these used 2.5 vCPU-hours."]}}